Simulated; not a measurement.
{"formula": "BaTa2S6", "space_group": "C2/m", "property": "band gap", "method": {"name": "HSE06, without phonons or spin–orbit coupling, but for the values that name the coupling", "program": "dft", "known_error": "In our tests on 150 semiconductors to which it gave 1 to 4 eV, HSE06 missed the measured gap by 0.3 eV on average, and was up to about 1 eV too narrow in ionic ones."}, "notes": ["The change that spin–orbit coupling makes to the gap is from HSE06 made self-consistent with it.", "Coordinates of k are in the reciprocal axes of the conventional cell."], "structure": {"cell": {"a": 11.605, "b": 4.714, "c": 9.308, "beta": 110.54}, "sites": [["Ba", "2a", 0, 0, 0], ["Ta", "4i", 0.1742, 0, 0.6173], ["S", "4i", -0.0038, 0, 0.6685], ["S", "4i", 0.3126, 0, 0.451], ["S", "4i", 0.3105, 0, 0.861]], "relaxed_in": "r²SCAN+rVV10", "starting_structure": "a calculated one from the Alexandria database"}, "values": {"band_gap_eV": 1.95, "gap_type": "indirect", "valence_top_at": "Γ", "conduction_bottom_at": "zone-boundary point k = (1, 0, 0)", "least_direct_gap_eV": 2.06, "least_direct_gap_at": "Γ", "band_gap_with_spin_orbit_eV": 1.95, "least_direct_gap_with_spin_orbit_eV": 2.06}, "ground_state": {"method": "r²SCAN+rVV10", "program": "dft", "energy_above_hull_meV_per_atom": 123, "band_gap_eV": 1.44, "band_gap_with_spin_orbit_eV": 1.44, "magnetic_order": "none"}, "run_times": {"this_property": ["HSE06 single point with band energies, 2 runs (9 atoms): 9 s (25 k-points, bands at 2 k-points) and 20 s (81 k-points, bands at 11 k-points) on 16 vCPUs (AMD EPYC).", "HSE06+SOC single point with band energies (9 atoms, 25 k-points, bands at 2 k-points): 40 s on 16 vCPUs (AMD EPYC).", "Together these used 18 vCPU-minutes."]}}